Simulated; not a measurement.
{"formula": "Fe2Ni6Pt", "space_group": "C2/m", "property": "electric field gradients and quadrupole couplings", "method": {"name": "r²SCAN", "program": "our DFT code", "known_error": "These runs use our DFT code's usual PAW data, as the ground state did."}, "notes": ["The gradients are for atoms at rest. Vzz is the tensor's principal value of largest size. A coupling is the size of eQVzz/h, for the isotope's tabulated quadrupole moment Q (Stone, IAEA, INDC(NDS)-0833, 2021). A site's number counts its element's sites in the structure's order.", "Spin–orbit coupling is left out, which can move the gradients at and beside Pt. In our tests it moved some heavy elements' by next to nothing, and Bi's in Bi₂Se₃ by over half.", "We haven't compared a gradient at Pt with measurement, so the known error doesn't cover it.", "The gradients are those of the magnetic state, whose order, uneven filling of the orbitals or slight distortion can give a site a gradient or an asymmetry that the structure's symmetry forbids. Where it makes a site's atoms differ, the largest is given. An NQR line leaves out the hyperfine field of that order, which would split it.", "The remaining notes are on the crystal's structure and ground state.", "r²SCAN puts the magnetic metals Cr, Fe and Co too low in energy beside many of their compounds, so one that has been made can seem unstable, most of all where that element is among its competing phases.", "r²SCAN can give a metal moments that are too large, or that the real one lacks, and can choose the wrong order."], "caution": "Some of these results are doubtful; see the notes after them.", "structure": {"cell": {"a": 8.023, "b": 3.573, "c": 7.581, "beta": 108.69}, "sites": [["Fe", "4i", 0.3246, 0, 0.7664], ["Ni", "4i", 0.0004, 0, 0.34], ["Ni", "4i", 0.3351, 0, 0.1193], ["Ni", "4i", 0.3354, 0, 0.449], ["Pt", "2a", 0, 0, 0]], "relaxed_in": "r²SCAN", "starting_structure": "a calculated one from the Alexandria database"}, "values": {"sites": {"Fe": {"Vzz_1e21_V_per_m2": 0.76, "asymmetry": 0.07}, "Ni1": {"Vzz_1e21_V_per_m2": -1.64, "asymmetry": 0.36, "isotope": "61Ni", "quadrupole_coupling_size_MHz": 6.41, "highest_NQR_line_MHz": 3.27}, "Ni2": {"Vzz_1e21_V_per_m2": -3.3, "asymmetry": 0.14, "isotope": "61Ni", "quadrupole_coupling_size_MHz": 12.9, "highest_NQR_line_MHz": 6.48}, "Ni3": {"Vzz_1e21_V_per_m2": -2.59, "asymmetry": 0.01, "isotope": "61Ni", "quadrupole_coupling_size_MHz": 10.2, "highest_NQR_line_MHz": 5.08}, "Pt": {"Vzz_1e21_V_per_m2": 5.03, "asymmetry": 0.65, "Vzz_axis": "along b"}}}, "ground_state": {"method": "r²SCAN", "program": "our DFT code", "energy_above_hull_meV_per_atom": 49, "magnetic_order": "ferromagnetic"}, "notes_on_the_results": {"notes": ["By Löwdin's projections in our DFT code, Pt's d orbitals hold 9.08 electrons, and dxy + dx²−y² − (dxz + dyz)/2 − dz² is −0.02, with z along the axis of Vzz. These counts move charge from anions to cations, so they compare only between sites with like neighbours, and to about 0.03 electron. A positive imbalance makes Vzz more positive, but uneven p orbitals, which aren't counted, often outweigh it.", "The gradient at Pt is what is left of large parts that cancel.", "The gradient at Ni1, Ni2 and Ni3 is less sure than the known error says. In our repeats of gradients over 0.3 × 10²¹ V/m² that passed our other checks, our DFT code's and VASP's sizes differed by over a quarter at 17 of 48 sites of Ni, against 4% of the sites of most other elements.", "At Fe, Ni1, Ni2 and Ni3, a coarser mesh of k-points may change the gradient by up to a quarter, or by 0.04 × 10²¹ V/m² where it is small."]}, "run_times": {"this_property": ["Our DFT code, r²SCAN single point with electric field gradients (9 atoms, 3,920 k-points, spin-polarised): 4.8 min on 16 vCPUs (Intel Xeon).", "Our DFT code, r²SCAN single point with electric field gradients on a coarser k-mesh as a check (9 atoms, 1,944 k-points, spin-polarised): 98 s on 16 vCPUs (Intel Xeon).", "Our DFT code, r²SCAN single point (9 atoms, 864 k-points, spin-polarised): 76 s on 16 vCPUs (AMD EPYC).", "Together these used 2.0 vCPU-hours."]}}